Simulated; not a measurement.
{"formula": "Rb3Na2RhF9", "space_group": "P-3m1", "property": "relaxed structure and formation energy", "method": {"name": "r²SCAN", "program": "dft", "known_error": "On oxides and halides in our tests, it missed measured formation enthalpies by 0.07 eV per atom and volumes by 1% on average. Its competing phases and elements may have used any of our builds. Put on one zero, their energies agreed within 0.13 meV per atom in nine of ten, but about one magnetic run in fifty ended in another state."}, "notes": ["A learned potential took the relaxation's first steps, and DFT finished it. No distortion of lower symmetry was looked for, except any that an order of spins or orbitals brings, so the crystal may be unstable against one.", "The hull is built from a list of measured and predicted phases of these elements, in the same method. Most of those were relaxed by a learned potential and then loosely by DFT, which in a few left the potential's cell as it was.", "In our tests the cohesive energies of 22 transition metals missed by 0.4 eV per atom on average, and a compound carries its elements' errors in proportion.", "A label such as Rb1 counts that element's sites, in the structure's order.", "The formation energy is relative to bcc Rb, bcc Na, fcc Rh and F₂ molecules.", "Our list of phases has no other structure of this formula, so none was compared.", "Its gap is called direct or indirect in the zone of the magnetic cell, which is twice as large as the crystal's primitive cell and folds its bands.", "The calculation leaves out spin–orbit coupling, which is strong on Rh, and can change or remove the moments, and with them the order and any gap.", "r²SCAN can choose the wrong magnetic order, or give one to a crystal that really has none."], "caution": "Some of these results are doubtful; see the notes after them.", "values": {"formation_energy_eV_per_atom": -2.621, "energy_above_hull_meV_per_atom": 27, "cohesive_energy_eV_per_atom": 3.8, "band_gap_eV": 0.23, "gap_is_direct": false, "least_direct_gap_eV": 0.24, "density_g_per_cm3": 3.95, "volume_Å3_per_atom": 16.14, "magnetic_order": "antiferromagnetic", "kind_of_order_is_decided_in_this_method": false, "net_moment_μB_per_formula_unit": 0.0, "dimensions_of_bonding": 3, "is_polar": false, "nearest_neighbours_Å": {"Rh–F": 1.92, "Na–F": 2.16, "Rb–F": 2.74}, "neighbours": {"Rb1": "12 F (6 at 3.05 and 6 at 3.09 Å) [RbF₁₂ cuboctahedron]", "Rb2": "12 F (3 at 2.74, 6 at 3.11 and 3 at 3.36 Å) and 1 Na at 3.34 Å [RbF₁₂ cuboctahedron]", "Na": "6 F (3 at 2.16 and 3 at 2.40 Å) [NaF₆ octahedron, uneven bonds]", "Rh": "6 F at 1.92 Å [RhF₆ octahedron]", "F1": "2 Na at 2.16 Å (180° apart) and 4 Rb (2 at 2.74 and 2 at 3.05 Å)", "F2": "1 Rh at 1.92 Å, 1 Na at 2.40 Å and 4 Rb (1 at 3.09, 2 at 3.11 and 1 at 3.36 Å)"}, "shortest_distances_of_other_pairs_Å": {"Rb–Rh": 3.75}, "lowest_mixture_of_other_formulas": [{"formula": "Rb2RhF6", "space_group": "P-3m1", "share_of_atoms": 0.6, "formation_energy_eV_per_atom": -2.463, "structure_is_from": "the Materials Project"}, {"formula": "NaF", "space_group": "Fm-3m", "share_of_atoms": 0.267, "formation_energy_eV_per_atom": -2.951, "structure_is_from": "the Materials Project"}, {"formula": "RbF", "space_group": "Fm-3m", "share_of_atoms": 0.133, "formation_energy_eV_per_atom": -2.87, "structure_is_from": "the Materials Project"}], "energy_above_that_mixture_meV_per_atom": 27}, "structure": {"cell": {"a": 6.105, "c": 7.499}, "sites": [["Rb", "1a", 0, 0, 0], ["Rb", "2d", "1/3", "2/3", 0.28], ["Na", "2d", "1/3", "2/3", 0.8344], ["Rh", "1b", 0, 0, 0.5], ["F", "3e", 0.5, 0, 0], ["F", "6i", 0.1495, 0.8505, 0.6457]], "relaxed_in": "r²SCAN", "before_relaxation": {"source": "a calculated one from the Alexandria database", "space_group": "P-3m1", "cell": {"a": 6.229, "c": 7.674}, "sites": [["Rb", "1a", 0, 0, 0], ["Rb", "2d", "1/3", "2/3", 0.2807], ["Na", "2d", "1/3", "2/3", 0.8344], ["Rh", "1b", 0, 0, 0.5], ["F", "3e", 0.5, 0, 0], ["F", "6i", 0.1493, 0.8507, 0.646]]}}, "notes_on_the_results": {"notes": ["The lowest orders that were compared lie within 1 meV per magnetic atom of each other, so in this method the crystal would order only below about 10 K, if at all, unless other pairs of spins couple more strongly.", "Through its 6 F, Na shares corners with 3 Na (Na–F–Na 180°) and 3 Rh. Through its 6 F, Rh shares corners with 6 Na. That count leaves out Rb.", "The magnetic order is undecided, since the lowest states are too close to rank with confidence.", "A distortion to a lower symmetry strains the crystal by up to 0.5% and shifts atoms by up to 0.05 Å, which is averaged out in the structure that is given. Before that averaging, Rh has 6 F (4 at 1.90 and 2 at 1.96 Å).", "Without a U, the gap in r²SCAN of a compound with moments on an open d shell can be several times too narrow."]}, "run_times": {"relaxation_and_ground_state": ["The learned potential PET-MAD, first guess at the structure, which DFT may not use (15 atoms): 14 s on 4 vCPUs (AMD EPYC).", "r²SCAN single point, 4 runs (15 atoms, spin-polarised): from 26 s (4×4×4 k-mesh, light settings) to 3.8 min (144 k-points, light settings) on 4 vCPUs (Intel Xeon), summing to 5.5 min.", "r²SCAN single point, 2 runs (spin-polarised): 16 s (30 atoms, 50 k-points, light settings) and 43 s (15 atoms, 448 k-points) on 16 vCPUs (Intel Xeon).", "r²SCAN relaxation (15 atoms, 144 k-points, spin-polarised, 6 steps): 73 s on 16 vCPUs (Intel Xeon).", "r²SCAN single point, 3 runs (15 atoms, light settings): from 17 s (100 k-points) to 45 s (4×4×4 k-mesh, spin-polarised) on 4 vCPUs (Intel Xeon), summing to 92 s.", "r²SCAN single point, 13 runs (spin-polarised): from 6 s (15 atoms, 108 k-points, light settings) to 54 s (30 atoms, 90 k-points) on 16 vCPUs, summing to 5.1 min.", "r²SCAN relaxation, 3 runs (spin-polarised): from 25 s (15 atoms, 144 k-points, 2 steps) to 75 s (15 atoms, 144 k-points, 11 steps) on 16 vCPUs (Intel Xeon), summing to 2.3 min.", "r²SCAN single point with band energies, 2 runs (30 atoms, 90 k-points, spin-polarised): 74 s (bands at 30 k-points) and 2.1 min (bands at 184 k-points) on 16 vCPUs (Intel Xeon).", "Together these used 3.9 vCPU-hours."]}}